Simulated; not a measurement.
{"formula": "C4N2S2BrCl", "space_group": "Pnma", "property": "spin–orbit splittings at the band edges", "method": {"name": "r²SCAN with spin–orbit coupling", "program": "dft", "known_error": "In our tests on 11 semiconductors with no atom heavier than tellurium, r²SCAN's split-off energies were typically 5% under the measured ones (in Carrier and Wei, arXiv:cond-mat/0403409), while its gaps are usually too narrow, and its spin splittings have had only one test against measurement (Sakano et al., arXiv:1205.3005)."}, "notes": ["The bands, and so the gap, were made self-consistent with spin–orbit coupling, with no atom moved.", "The crystal has an inversion, which with time reversal keeps every level twofold, so no band's spins are split.", "Coordinates of k are in the reciprocal axes of the conventional cell."], "caution": "The crystal's structure or ground state is in some doubt; see the notes after the results.", "values": {"r²SCAN_gap_without_the_coupling_eV": 1.75, "r²SCAN_gap_with_the_coupling_eV": 1.75, "valence_top_at": "Γ", "conduction_bottom_at": "near k = (0.46, 0, 0)", "valence_spin_splitting_meV": 0, "valence_spin_splitting_coefficient_α_eV_Å": 0, "conduction_spin_splitting_meV": 0, "conduction_spin_splitting_coefficient_α_eV_Å": 0}, "structure": {"cell": {"a": 8.039, "b": 6.639, "c": 13.521}, "sites": [["C", "4c", 0.0085, 0.25, 0.0617], ["C", "4c", 0.1788, 0.25, 0.0799], ["C", "4c", 0.2933, 0.25, 0.9054], ["C", "4c", 0.3058, 0.25, 0.0122], ["N", "4c", 0.3644, 0.25, 0.4461], ["N", "4c", 0.4253, 0.25, 0.8512], ["S", "4c", 0.011, 0.25, 0.448], ["S", "4c", 0.1036, 0.25, 0.5924], ["Br", "4c", 0.2348, 0.25, 0.2163], ["Cl", "4c", 0.1043, 0.25, 0.8468]], "relaxed_in": "r²SCAN+rVV10", "starting_structure": "a measured one from the Crystallography Open Database"}, "ground_state": {"method": "r²SCAN+rVV10", "program": "dft", "energy_above_hull_meV_per_atom": 356, "magnetic_order": "none"}, "notes_on_the_results": {"notes": ["Without the coupling, neither edge is a threefold level that lies clear of the other bands, so no split-off energy is given.", "The remaining notes are on the crystal's structure and ground state.", "In our tests on crystals of molecules, so narrow a gap in r²SCAN+rVV10 was typically 25 to 40% narrower than HSE06's, which may itself be too narrow."]}, "run_times": {"this_property": ["r²SCAN single point (40 atoms, 18 k-points): 26 s on 4 vCPUs (Intel Xeon).", "r²SCAN single point (40 atoms, 60 k-points): 15 s on 16 vCPUs (Intel Xeon).", "r²SCAN single point with band energies, 2 runs (40 atoms, 18 k-points): 23 s (bands at 38 k-points) and 34 s (bands at 81 k-points) on 16 vCPUs (Intel Xeon).", "r²SCAN+SOC single point with band energies (40 atoms, 18 k-points, with a search for the band edges over many further k-points): 21 s on 16 vCPUs (AMD EPYC).", "Together these used 27 vCPU-minutes."]}}